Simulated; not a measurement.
{"material": "amorphous GeTe", "nominal_atomic_percent": {"Ge": 50.0, "Te": 50.0}, "how_its_cells_were_made": "A learned potential (a NEP) cooled 6 melts of about 100 atoms (starting temperature 1200 K) at 0.7 to 2.1 K/ps, under 0.3 GPa, and another, PET-MAD, annealed them. VASP, in r²SCAN+rVV10 without spin, then relaxed each glass's atoms and volume at 0 K. The melts were cooled under a load, which was chosen to bring six trial glasses near their measured densities. So fast a quench leaves more disorder than a real glass has, and the composition may really crystallise or unmix.", "cell": "Number 2 of 6. One cell's values scatter about the glass's.", "atoms_in_the_cell": {"Ge": 50, "Te": 50}, "structure": {"method": "A learned potential's quench, last relaxed in r²SCAN+rVV10 by our DFT code.", "cubic_cell_side_angstrom": 14.492, "positions_angstrom": {"Ge": [[4.71, 5.74, 2.41], [11.76, 7.29, 2.13], [3.72, 0.85, 3.89], [4.74, 8.7, 11.72], [4.61, 12.18, 13.08], [3.04, 5.49, 10.35], [10.26, 11.67, 3.13], [9.84, 4.87, 6.34], [4.6, 2.96, 13.77], [0.95, 11.62, 4.86], [1.4, 2.14, 6.84], [1.38, 2.52, 10.67], [5.77, 10.42, 0.03], [10.85, 5.9, 4.24], [0.93, 12.1, 13.14], [10.48, 12.03, 8.24], [3.95, 2.02, 7.41], [12.29, 13.23, 7.19], [2.73, 10.59, 2.73], [9.07, 11.22, 6.38], [13.87, 11.3, 6.95], [5.05, 10.63, 4.76], [14.29, 7.25, 10.91], [11.69, 4.05, 0.38], [1.37, 8.64, 14.33], [7.31, 8.09, 5.52], [13.06, 1.95, 3.61], [12.74, 5.22, 10.31], [14.22, 4.3, 3.62], [1.51, 0.46, 0.99], [11.45, 4.33, 8.29], [2.23, 8.81, 6.32], [3.91, 3.3, 3.1], [12.6, 13.44, 0.85], [8.52, 12.58, 0.14], [0.69, 8.34, 8.6], [11.62, 0.98, 11.01], [11.73, 10.3, 11.87], [12.89, 0.53, 8.8], [11.44, 14.44, 5.09], [11.18, 10.01, 9.45], [4.57, 3.59, 11.24], [8.13, 11.24, 10.98], [8.58, 8.65, 1.78], [9.06, 4.06, 11.6], [6.22, 3.41, 4.77], [7.13, 3.89, 8.35], [8.2, 3.98, 1.38], [9.46, 10.75, 13.13], [5.62, 0.94, 0.5]], "Te": [[1.26, 4.5, 8.71], [9.85, 6.33, 0.52], [4.87, 4.52, 7.03], [3.14, 11.35, 6.57], [8.74, 9.04, 9.71], [2.36, 3.12, 0.75], [4.03, 13.7, 1.77], [6.65, 10.38, 7.02], [0.53, 11.08, 1.08], [1.9, 0.03, 12.82], [12.76, 2.47, 6.99], [4.1, 8.7, 1.14], [8.85, 13.43, 5.03], [1.02, 0.34, 9.08], [13.37, 2.99, 11.73], [12.77, 12.62, 3.54], [4.54, 7.93, 5.13], [9.88, 2.54, 9.57], [13.93, 5.72, 1.31], [5.21, 1.51, 9.74], [10.78, 3.46, 2.99], [7.13, 1.55, 2.46], [1.6, 6.03, 12.49], [10.63, 6.12, 11.58], [8.49, 2.59, 6.03], [10.96, 9.89, 1.06], [6.79, 13.96, 13.1], [8.72, 13.37, 9.57], [4.1, 7.68, 9.31], [5.46, 11.16, 10.69], [13.33, 1.63, 0.89], [6.72, 5.19, 10.95], [8.16, 6.45, 7.59], [2.17, 9.9, 12.07], [5.39, 0.36, 5.88], [7.15, 5.69, 3.56], [7.07, 11.47, 2.09], [7.69, 8.76, 13.59], [12.58, 8.87, 7.47], [10.06, 14.34, 1.23], [0.93, 8.9, 3.89], [13.0, 12.59, 12.07], [2.11, 4.44, 4.72], [1.27, 0.3, 4.7], [5.93, 5.08, 0.02], [0.7, 10.95, 9.2], [10.07, 9.42, 4.75], [9.28, 2.45, 13.59], [13.06, 8.32, 13.09], [13.23, 5.9, 5.44]]}}, "density": {"method": "The volume that VASP's r²SCAN+rVV10 gave after the learned potential's quench.", "known_error": "It was about 4% under the measured density in 32 chalcogenide glasses and films.", "g_per_cm3": 5.46}, "thermal_conductivity": {"method": "Calculated by the harmonic theory of Allen and Feldman, in r²SCAN+rVV10 without spin, by our plane-wave PAW DFT code. That relaxed the cell's atoms again at its volume, to 0.003 eV/Å, and found its force constants by perturbation theory, at 300 eV and Γ. They were interpolated to 4×4×4 wavevectors. The long-ranged forces of the Born charges are left out in this cell, where the filled and empty levels at that k-point, which may be a defect's, lie within 0.5 eV, and the levels there are smeared by 0.05 eV. A mode's diffusivity sums its couplings to the others by the heat flux, and we gave that sum's delta function a Gaussian's standard deviation of 0.33 meV, which is four spacings of the lower half of the modes. The modes have Bose–Einstein statistics, and the structure is frozen at every temperature. Anharmonicity, the long free paths of sound waves, any electrons' heat and a film's interfaces are left out.", "known_error": "It usually reads low, and it failed its check on changes. For about 35 chalcogenide glasses and films at room temperature, it gave a median of about 0.75 of the measured value, and 0.6 to 1.15 for eight in ten. Most bulk selenides read about 0.7, as did Ge₂Sb₂Te₅, the best-measured film, while one laboratory's films and two Te-rich glasses mostly read high. It followed the changes among bulk Ge–Ga–Se glasses, but among like tellurides it did worse than assuming none. Other temperatures are unchecked, and many such glasses soften or crystallise below 600 K.", "at_300_k_w_per_m_k": 0.17, "along_x_y_and_z_at_300_k_w_per_m_k": [0.186, 0.142, 0.18], "by_temperature_w_per_m_k": {"100 K": 0.156, "150 K": 0.164, "200 K": 0.167, "250 K": 0.169, "300 K": 0.17, "400 K": 0.17, "500 K": 0.171, "600 K": 0.171}}, "notes_on_the_results": {"remarks": ["1 of the 6 melts showed Bragg peaks at first, and ended amorphous only when cooled again, faster."]}, "run_times": ["r²SCAN+rVV10 relaxation, perturbation theory and Allen–Feldman sums in our DFT code (100 atoms): 1,025 s on 16 vCPUs (AMD EPYC)."]}